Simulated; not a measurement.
{"formula": "Fe3N", "space_group": "C222_1", "property": "relaxed structure and formation energy", "method": {"name": "r²SCAN", "program": "dft", "known_error": "On magnetic metals in our tests, it missed measured formation enthalpies by 0.08 eV per atom and volumes by 2% on average."}, "notes": ["A learned potential took the relaxation's first steps, and DFT finished it. No distortion of lower symmetry was looked for, except any that an order of spins or orbitals brings, so the crystal may be unstable against one.", "The hull is built from a list of measured and predicted phases of these elements, in the same method. Most of those were relaxed by a learned potential and then loosely by DFT, which in a few left the potential's cell as it was.", "In our tests the cohesive energies of 22 transition metals missed by 0.4 eV per atom on average, and a compound carries its elements' errors in proportion.", "The states at the Fermi level are averaged over about 0.1 eV.", "A label such as Fe1 counts that element's sites, in the structure's order.", "r²SCAN can give a metal moments that are too large, or that the real one lacks, and can choose the wrong order."], "caution": "Some of these results are doubtful; see the notes after them.", "values": {"formation_energy_eV_per_atom": -0.017, "energy_above_hull_meV_per_atom": 76, "cohesive_energy_eV_per_atom": 4.71, "band_gap_eV": 0.0, "states_at_fermi_level_per_eV_per_atom": 0.44, "unenhanced_sommerfeld_coefficient_mJ_per_K2_per_mol_of_atoms": 1.04, "density_g_per_cm3": 7.2, "volume_Å3_per_atom": 10.47, "magnetic_order": "antiferromagnetic", "kind_of_order_is_decided_in_this_method": true, "net_moment_μB_per_formula_unit": 0.0, "dimensions_of_bonding": 3, "is_polar": false, "nearest_neighbours_Å": {"Fe–N": 1.92}, "neighbours": {"Fe1": "2 N at 1.95 Å (134° apart) and 12 Fe at 2.61 to 2.79 Å", "Fe2": "2 N at 1.92 and 1.96 Å (125° apart) and 12 Fe at 2.46 to 2.86 Å", "N": "6 Fe (2 at 1.92, 2 at 1.95 and 2 at 1.96 Å) [NFe₆ octahedron, angles 84 to 95°]"}, "lowest_mixture_of_other_formulas": [{"formula": "Fe8N", "space_group": "I4/mmm", "share_of_atoms": 0.643, "formation_energy_eV_per_atom": -0.06, "structure_is_from": "the Materials Project"}, {"formula": "FeN", "space_group": "F-43m", "share_of_atoms": 0.357, "formation_energy_eV_per_atom": -0.15, "structure_is_from": "the Materials Project"}], "energy_above_that_mixture_meV_per_atom": 76}, "measured": ["Measured at an unlisted temperature, in space group P6_322: a = 4.716 Å and c = 4.394 Å (Jack, Acta Crystallographica 5, 404, 1952; COD 2310869). The relaxed volume is 1.0% smaller. The relaxed crystal is less symmetric than the measured one: its cell's shape differs by strains of up to 1.8%, and its atoms are displaced by up to 0.14 Å.", "The measured magnetic order is ferromagnetic (quoted by Navarro-Quezada et al., arXiv:1001.5418, 2010).", "The measured net moment is 6 μB per formula unit (quoted by Schwarz et al., Materials, 2019).", "The measured Curie temperature is 575 K (quoted by Navarro-Quezada et al., arXiv:1001.5418, 2010).", "A real order can be non-collinear, or repeat over a longer distance than any of the few arrangements that are calculated.", "A measured moment includes the orbital part, which a calculation without spin–orbit coupling leaves out.", "Measured on Fe3N (P6322): density 7.353 g/cm³ (X-ray density).", "Measured on Fe3N (P6322): density 7.36 g/cm³.", "Measured on Fe3N (ε, P6322): saturation moment per atom 1.49 μB (298 K).", "Measured on Fe3N (P6322): saturation moment per atom 1.51 μB (average per Fe atom).", "Measured on Fe3N (P6322): volume 10.58 Å³/atom (diffraction)."], "structure": {"cell": {"a": 4.787, "b": 8.03, "c": 4.36}, "sites": [["Fe", "4a", 0.159, 0, 0], ["Fe", "8c", 0.1556, 0.3469, 0.0134], ["N", "4b", 0, 0.8215, 0.25]], "relaxed_in": "r²SCAN", "before_relaxation": {"source": "a measured one from the Crystallography Open Database", "space_group": "P6_322", "cell": {"a": 4.716, "c": 4.394}, "sites": [["Fe", "6g", 0.6666, 0, 0], ["N", "2c", "1/3", "2/3", 0.25]]}}, "notes_on_the_results": {"notes": ["The crystal's relaxation began in space group P6_322 with 8 atoms in the primitive cell, and didn't keep that symmetry.", "The formation energy is relative to ferromagnetic bcc Fe and N₂ molecules.", "Another structure of this formula, one from the Materials Project in space group C2, lies 19 meV per atom above the crystal.", "Against the structure on which the magnetic orders were first compared, the lowest one's relaxation strains the crystal by up to 2.3% and shifts atoms by up to 0.10 Å."]}, "run_times": {"relaxation_and_ground_state": ["r²SCAN single point, 11 runs (8 atoms): from 6 s (9×9×9 k-mesh, light settings) to 65 s (9×9×9 k-mesh, spin-polarised, light settings) on 4 vCPUs, summing to 6.6 min.", "r²SCAN single point, 16 runs (spin-polarised): from 18 s (16 atoms, 288 k-points, light settings) to 2.0 min (16 atoms, 450 k-points, light settings) on 16 vCPUs, summing to 11 min.", "r²SCAN relaxation, 5 runs (spin-polarised): from 91 s (8 atoms, 576 k-points, 13 steps) to 16 min (8 atoms, 576 k-points, 14 steps) on 16 vCPUs, summing to 27 min.", "r²SCAN single point with band energies (16 atoms, 540 k-points, bands at 240 k-points, spin-polarised): 73 s on 16 vCPUs (AMD EPYC).", "Together these used 11 vCPU-hours."]}}